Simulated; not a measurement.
{"formula": "Ba2RhPt", "space_group": "R3m", "property": "electron–phonon coupling and superconductivity", "method": {"name": "An attempt at harmonic phonons and their coupling to the electrons by linear response in r²SCAN, without spin–orbit coupling, and then at the isotropic Eliashberg equations, with an assumed μ* of 0.13, the conventional value (arXiv:cond-mat/9604124), which we take at the phonons' root mean square energy", "program": "dft", "known_error": "In our tests on 39 superconductors it gave 0.3 to 5.5 times the measured transition temperature, and typically 1.3 times, on 20 its λ was typically 1.5 times the value inferred from experiment, and a few metals that hardly superconduct, or don't, got transitions of up to 12 K."}, "notes": ["The DFT code relaxed the crystal again in r²SCAN, where its volume is 5.4% larger and its cell's proportions change by 4%. Linear response gave its harmonic phonons and their coupling to the electrons, on a mesh that stands for a supercell 16 Å wide. The electrons' smearing of 0.4 eV, with which the phonons were calculated, can hide a weak charge-density wave. For the sums over the Fermi surface, the phonons and their coupling were interpolated onto a much denser mesh.", "Spin–orbit coupling is left out, which may matter with Pt.", "The second relaxation and the linear response have no dispersion forces.", "The remaining notes are on the crystal's structure and ground state.", "r²SCAN+rVV10 can give a metal moments that are too large, or that the real one lacks, and can choose the wrong order."], "caution": "Some of these results are doubtful; see the notes after them.", "values": {"electron_phonon_coupling_lambda": null, "superconducting_temperature_K": null}, "structure": {"cell": {"a": 4.457, "c": 25.316}, "sites": [["Ba", "3a", 0, 0, 0], ["Ba", "3a", 0, 0, 0.1595], ["Rh", "3a", 0, 0, 0.413], ["Pt", "3a", 0, 0, 0.7465]], "relaxed_in": "r²SCAN+rVV10", "starting_structure": "a calculated one from the Alexandria database"}, "ground_state": {"method": "r²SCAN+rVV10", "program": "dft", "energy_above_hull_meV_per_atom": 22, "magnetic_order": "ferromagnetic", "kind_of_order_is_decided_in_this_method": false}, "notes_on_the_results": {"notes": ["No value is given. The ground state has moments, which a run in PBEsol didn't keep, and this calculation is of the crystal without them.", "The run's numbers follow all the same. They may be far off.", "Coupling: λ = 0.08, with 0.50 states per eV per atom at r²SCAN's Fermi level. The phonons that couple have a logarithmic mean of 9.0 meV and a root mean square of 11.5 meV, so λ⟨ω²⟩ = 11 meV². That product goes inversely as the mass of the atoms that move, so it weighs light atoms most, and compares the strength of scattering only between crystals of like masses. The highest phonon is 25.4 meV.", "Phonons under 9.5 meV give half of λ. By wavevector, the 37% of the zone that couples most strongly gives half. The three lowest of the 12 branches give 29%. By the atoms that move, Ba gives 0.05, Rh gives 0.02 and Pt gives 0.02.", "Transition: the isotropic Eliashberg equations give none down to 0.1 K with an assumed repulsion of μ* = 0.13, or even 0.10.", "The coupling makes the electrons 1 + λ = 1.08 times as heavy, and with that their heat capacity over the temperature is γ = 5.09 mJ/(mol K²) per formula unit. The bands alone give a plasma energy of E = 2.1 eV and a Fermi speed of v = 0.37 × 10⁶ m/s, in the mean over directions. With no isotropic transition, no gap, penetration depth or coherence length is given.", "With an eighth of the points on the mesh for the Fermi surface, λ comes out within 1%. The full mesh's density of states is within 3% of the converged one. There were 2 runs, in which the phonons' mesh, the k-points and the Fermi surface's mesh stood for supercells of the following widths. At 14, 27 and 82 Å, the softest phonons depended much on their interpolation, and λ was 0.084. The run at 16, 31 and 94 Å gave this result. At q = (0, 0, 1.5) and q = (0.5, 0, 0.5) in the reciprocal axes of the cell that is given, where a distortion would double the primitive cell, the phonons are merely interpolated, so an instability there could be missed. Plainly interpolated, some phonons would be imaginary, and only their correction on a finer mesh of k-points makes them real, so λ is rougher than usual.", "The remaining notes are on the crystal's structure and ground state.", "The crystal's relaxation began in space group Cm with 4 atoms in the primitive cell, and ended within 0.03 Å of the higher symmetry of space group R3m.", "The magnetic order is undecided, since no order with opposed spins was tried."]}, "run_times": {"this_property": ["r²SCAN single point (4 atoms, 64 k-points): 3 s on 4 vCPUs (AMD EPYC).", "r²SCAN relaxation (4 atoms, 338 k-points, 5 steps): 24 s on 4 vCPUs (Intel Xeon).", "r²SCAN relaxation (4 atoms, 1,350 k-points, 2 steps): 19 s on 16 vCPUs (Intel Xeon).", "r²SCAN DFPT electron–phonon coupling with its ground state, Boltzmann resistivity and Eliashberg equations (4 atoms, 128 k-points, 16-point q-mesh, 3,456-point fine k- and q-mesh): 7.4 min on 16 vCPUs (Intel Xeon).", "r²SCAN DFPT electron–phonon coupling with its ground state, Boltzmann resistivity and Eliashberg equations (4 atoms, 200 k-points, 25-point q-mesh, 5,400-point fine k- and q-mesh): 28 min on 60 vCPUs (Intel Xeon).", "Together these used 30 vCPU-hours."]}}